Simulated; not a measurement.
{"formula": "Na6NiBr6Cl2", "space_group": "Fm-3m", "property": "refractive index and optical absorption", "method": {"name": "r²SCAN+U+rVV10 by independent particles, moved to HSE06's gap, without excitons, local fields, phonons or spin–orbit coupling", "program": "dft", "known_error": "We have no test on magnets, and in our tests on 54 other crystals with direct gaps over 1.2 eV, it missed the refractive index measured below the gap by 3% on average."}, "notes": ["In a magnet one shift for all transitions is crude, and those within an ion's own shell, which colour many such crystals, are missing. Its magnetic order, with its orbitals, has less symmetry than the given structure, and so adds to any difference between polarisations. Domains, or warmth, would average that part out.", "The onsets share the error of HSE06's gap. In our tests on 44 magnetic insulators of 3d metals, HSE06 missed the measured gap, mostly an edge of absorption, by 0.7 eV on average, and was usually too wide.", "The remaining notes are on the crystal's structure and ground state.", "In our tests on five chlorides and bromides, the gap in r²SCAN with a U was up to 1.5 eV too narrow.", "r²SCAN+U+rVV10 can choose the wrong magnetic order, or give one to a crystal that really has none."], "caution": "Some of these results are doubtful; see the notes after them.", "structure": {"cell": {"a": 11.476}, "sites": [["Na", "24d", 0, 0.25, 0.25], ["Ni", "4a", 0, 0, 0], ["Br", "24e", 0.2271, 0, 0], ["Cl", "8c", 0.25, 0.25, 0.25]], "relaxed_in": "r²SCAN+U+rVV10 (U = 2.4 eV on Ni)", "starting_structure": "a calculated one, made by putting other elements into a structure from the Materials Project or the Crystallography Open Database and relaxing it with the learned potential PET-OMat"}, "values": {"refractive_index_at_long_wavelengths": 1.7, "electronic_permittivity": 2.91, "refractive_index_at_589_nm": 1.74, "abbe_number": 31, "onset_of_direct_absorption_at_1_per_μm_eV": 4.05, "onset_above_band_gap_eV": 0.22, "onset_of_direct_absorption_at_10_per_μm_eV": 4.36, "direct_absorption_at_589_nm_per_μm": 0, "efficiency_of_an_ideal_solar_cell_0.5_μm_thick_by_direct_absorption_percent": 0.0}, "ground_state": {"method": "r²SCAN+U+rVV10", "program": "dft", "energy_above_hull_meV_per_atom": 24, "magnetic_order": "antiferromagnetic"}, "notes_on_the_results": {"notes": ["Every transition is moved up by 0.93 eV, which makes the least direct gap 3.91 eV, as in HSE06. The band gap in HSE06 is 3.83 eV, and without phonons nothing is absorbed between the two.", "The transition across r²SCAN+U+rVV10's least direct gap is forbidden or nearly so: its Kane energy 2|p|²/m is under 0.01 eV. The first transition at that point whose mean Kane energy is 1 eV or more lies 2.81 eV higher.", "Some polarisation reaches 1 per μm at 3.97 eV, and at 4.05 eV all of them do, a spread of 0.09 eV. In between, the strongest absorption falls back to 1.1 per μm, at 4.05 eV.", "Up to 11 eV, the mean ε₂, smoothed by 0.1 eV, has peaks of 1.1 at 4.4 eV, 0.64 at 5.5 eV, 1.2 at 6.3 eV and 5.0 at 9.8 eV.", "The order of its spins splits polarisations that the given structure makes alike, so the spread of the onsets is unsure, and the birefringence may owe something to that order.", "The remaining notes are on the crystal's structure and ground state.", "The spins lie 8.1 Å or more apart and hardly couple, so they would be paramagnetic at all but the lowest temperatures."]}, "run_times": {"this_property": ["HSE06 single point with band energies (30 atoms, 18 k-points, bands at 4 k-points, spin-polarised): 52 s on 32 vCPUs (Intel Xeon).", "r²SCAN+U+rVV10 single point with independent-particle optics (30 atoms, 64 k-points, 275 bands, k·p interpolation between the k-points, spin-polarised): 2.5 min on 16 vCPUs (Intel Xeon).", "r²SCAN+U+rVV10 single point with independent-particle optics (30 atoms, 64 k-points, 1 k-point for the optics, 70 empty bands, spin-polarised): 48 s on 16 vCPUs (Intel Xeon).", "Together these used 80 vCPU-minutes."]}}